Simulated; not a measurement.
{"fragment": "CH3CH(CH3)OH", "formula": "C3H8O", "covered_by": "(MeCp)*, 3 in the cell, or 1.9 a nm²", "abbreviations": {"MeCp": "methylcyclopentadienyl, C6H7"}, "face": "Rh(111)", "about": "Part of a network of reactions for the thermal atomic layer deposition of Rh on itself. The slab was cut from the crystal at rev-vdW-DF2's lattice (a = 3.811 Å), and is 6.6 Å thick, with its lowest 50% of atoms held. In rev-vdW-DF2's tests of this slab with Cl, CO and an adatom, a finer k-mesh than the energies' moved an energy of adsorption by up to 0.01 eV (0.6%), a wider cell (where the site was the same) by 0.04 eV (2.1%), and more held layers by 0.06 eV (3.0%), where the percentages are of those energies' mean size. The clean slab has no moment in rev-vdW-DF2, but r²SCAN+rVV10 has a magnetic state that is 3 meV an atom lower, which isn't used.", "method": "Plane-wave PAW DFT in our DFT code. rev-vdW-DF2 made the structures and vibrations, from starts that learned potentials proposed, and r²SCAN+rVV10, optB88-vdW and RPBE are single points on those structures. optB88-vdW is close kin to rev-vdW-DF2, so their agreement shows little. RPBE has no dispersion, so it binds large fragments too weakly, to the slab and to each other. A star marks what is adsorbed. Energies are electronic, with no zero-point energy unless they say so. PET-MAD ran with D3 dispersion. The slab is Rh100, with its lowest 50 atoms held, in a cell of 1.57 nm² by 25 Å, with a dipole correction. Its k-mesh is 2×2 shifted for structures and 3×3 for energies, which are extrapolated from a Gaussian smearing of 0.2 eV. Each energy had a search for lower electronic states. rev-vdW-DF2's also tested for a magnet, and the other methods have spin only where it found one. In a bond or a structure the slab's atoms are marked (s) and the layer's (l), and z is from the slab's highest atom under the layer alone. Atoms count as bonded within 1.22 times the sum of their covalent radii plus 0.1 Å, and hollows of different stacking aren't told apart. Wavenumbers are with the slab held still, so by the reduced mass the stretch of a bond to one of its atoms is too low, by up to about half where that atom is much the lighter. The layer is held still too, so the stretch of a heavy atom's bond to one of its light atoms can be several times too low. The layer's copies are spectators, and whatever the equation names is added to them. Every structure has that same count, which stay whole on the slab but are arranged anew, and its energy is taken against the layer alone, as its own search arranged it, which needn't be the lowest way. What is added can squeeze the spectators into the rest of a small cell, which can cost more than on a wide face at this coverage. Only a metal atom that is added, bare or in a complex, may bond to spectators, and not if one of its ligands is their like. Any other bond to one counts as another species, and so as another step. Whether such a layer would form, or last at a process's temperature, isn't tested here.", "the_layer_alone_in_rev-vdW-DF2": {"copies_by_their_bonds": {"C to 1 Rh (×5)": 3}}, "known_errors": ["Against 9 binding energies of H, O and small molecules on Ru, Rh and Ir, derived from measurements, the mean absolute error was 0.33 eV (29% of the mean size) in rev-vdW-DF2, 0.49 (43%) in r²SCAN+rVV10, 0.33 (29%) in optB88-vdW and 0.29 (25%) in RPBE. In rev-vdW-DF2, all of them were too strong. RPBE's error is mostly that of NH₃ and two alkanes, which it binds too weakly or not at all. In rev-vdW-DF2, 7 differences between them of over 0.2 eV (0.61 on average) were 25% off, and 100% had the right sign. So rev-vdW-DF2 missed our pass mark (0.2 eV and 25%, with differences under 50% off and 85% right in sign). Trends between faces are barely tested. No measured case had a halogen, a precursor or a large ligand, or was on Mo or a compound.", "That check is of clean faces. Among spectators only two values were checked, water's binding among O on Ru and CO's barrier to burning among O on Rh (with 0.44 of a layer, against the measured 0.5), and the mean absolute error was 0.18 eV (20% of the mean size) in rev-vdW-DF2, 0.33 (37%) in r²SCAN+rVV10, 0.18 (21%) in optB88-vdW and 0.27 (30%) in RPBE. These are too few for a pass.", "A lower arrangement may exist. A fragment that is no step's reactant has seldom had such a start.", "Of 161 random states and tops on covered faces, a search twice as long from another seed found one lower by over 0.1 eV for 29 (18%), by 1.12 eV at most, and only a higher one for 25. It found one for 1 of the 2 that had none.", "In 14 random cases with no spin in the narrower cells, VASP's r²SCAN+rVV10 gave the saddles' heights over their two ends within 0.008 eV of this program's on average (1.0% of their mean size), and 0.04 eV at worst."], "search": "The learned potential PET-MAD relaxed 73 starts, and then 48 changes to the lowest. Another learned potential relaxed the lowest again. DFT relaxed 4 of the proposed structures.", "reaction": "CH3CH(CH3)OH(g) → CH3CH(CH3)OH*", "its_energy_eV": {"covered": {"rev-vdW-DF2": -0.7, "r²SCAN+rVV10": -0.85, "optB88-vdW": -0.84, "RPBE": 0.27, "range": "1.12 eV, 168% of their mean size (0.15 eV without RPBE)", "signs": "differ, but only by RPBE's"}, "clean": {"rev-vdW-DF2": -0.83, "r²SCAN+rVV10": -1.03, "optB88-vdW": -0.9, "RPBE": 0.06}}, "rise_from_the_clean_face_eV": {"rev-vdW-DF2": 0.12, "r²SCAN+rVV10": 0.18, "optB88-vdW": 0.05, "RPBE": 0.21, "range": "0.16 eV, 114% of their mean size (0.13 eV without RPBE)", "signs": "agree"}, "in_rev-vdW-DF2": {"bonded": "no bond to the slab", "bonded_on_the_clean_face": "O to 1 Rh", "bonds_to_the_slab_Å": "none, and the nearest contact is 2.40 Å", "own_bonds_Å": {"C1–C5": 1.51, "C5–C7": 1.52, "C5–O11": 1.46}, "bader_charge_e": -0.01, "bader_charges_e": {"C1": 0.02, "C5": 0.45, "C7": 0.02, "O11": -1.04}, "work_function_eV": {"the_layer_alone": 3.85, "with_it": 3.67}, "wavenumbers_cm-1": "40 49 67 96 106 149 223 263 363 404 478 514 790 898 904 922 1055 1090 1143 1215 1304 1332 1352 1362 1418 1423 1438 1446 2779 2884 2935 2967 3002 3004 3009 3342", "to_the_nearest_spectators_Å": ["O11–H(l) 2.38", "H10–H(l) 2.43", "H12–H(l) 2.51"], "structure_Å": "C1 0.00 0.00 3.29; H2 -0.90 0.01 3.93; H3 -0.22 0.57 2.37; H4 0.82 0.51 3.83; C5 0.40 -1.42 2.95; H6 1.28 -1.40 2.27; C7 0.70 -2.28 4.17; H8 -0.17 -2.32 4.84; H9 1.55 -1.86 4.73; H10 0.97 -3.31 3.88; O11 -0.71 -2.00 2.21; H12 -0.47 -2.92 1.95; H(l) -3.08 -1.87 2.40; H(l) 1.07 -5.20 2.36; H(l) -1.33 -5.21 2.50"}, "notes": ["Some of the clean face's values are from a cell of another width.", "CH3CH(CH3)OH* is bound differently on the clean face (O to 1 Rh), so the two faces' values are of unlike states."], "run_times": ["a search for a fragment's layers with the learned potential PET-MAD (191 atoms): 3,828 s on 16 vCPUs (AMD EPYC).", "anneals by molecular dynamics, and relaxations with a learned potential, and not DFT (139 atoms): 109 s on one shared H100.", "relaxations with a learned potential, and not DFT, 2 runs (139 to 151 atoms): 2 to 3 s each on one shared H100.", "rev-vdW-DF2 relaxation of a slab in our DFT code, 8 runs (139 to 151 atoms): 261 to 817 s each on 16 vCPUs (AMD EPYC, Intel Xeon).", "a run of our DFT code that needed more memory (139 atoms): 1,418 s on 16 vCPUs (AMD EPYC).", "rev-vdW-DF2 single point on a slab in our DFT code, with a search for lower electronic states (139 atoms): 635 s on 32 vCPUs (AMD EPYC).", "a search for a fragment's poses with the learned potential PET-MAD (112 atoms): 1,099 s on 16 vCPUs (AMD EPYC).", "a search for a fragment's poses among spectators with the learned potential PET-MAD (151 atoms): 1,022 s on 16 vCPUs (Intel Xeon).", "rev-vdW-DF2 single point on a slab in our DFT code, with a search for lower electronic states, 3 runs (139 to 151 atoms): 92 to 1,716 s each on 16 vCPUs (AMD EPYC, Intel Xeon).", "r²SCAN+rVV10 single point on a slab in our DFT code, with a search for lower electronic states, 2 runs (139 to 151 atoms): 1,041 to 1,234 s each on 16 vCPUs (Intel Xeon).", "optB88-vdW single point on a slab in our DFT code, with a search for lower electronic states, 2 runs (139 to 151 atoms): 154 to 456 s each on 16 vCPUs (AMD EPYC, Intel Xeon).", "RPBE single point on a slab in our DFT code, with a search for lower electronic states, 2 runs (139 to 151 atoms): 117 to 126 s each on 16 vCPUs (AMD EPYC, Intel Xeon).", "rev-vdW-DF2 force constants of an adsorbate by finite differences in our DFT code, 2 runs (151 atoms): 1,294 to 2,393 s each on 16 vCPUs (AMD EPYC, Intel Xeon)."]}